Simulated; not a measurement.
{"reaction": "Fe(CO)4(thf) → Fe(CO)3(thf) + CO", "what": "Loss of CO from tetracarbonyl(tetrahydrofuran)iron as a neutral molecule, in the gas", "ligands": {"CO": "carbonyl", "thf": "tetrahydrofuran"}, "about": "Each species is calculated as one uncharged molecule in vacuum, in its lowest form found, whatever its form in a real solid, liquid or vapour. Molecules are chosen to fill series, and some have never been made.", "series": ["Loss of CO from Fe(CO)4Z (Z neutral) as a neutral molecule, in the gas"], "method": {"program": "The DFT code, in Gaussian basis sets, with all electrons and scalar relativity (X2C).", "structures": "Shapes, conformers and spins were searched with the learned potential OrbMol-v2. The lowest few of each spin were then relaxed in PBE0-D3(BJ), which also gave the harmonic vibrations. That used x2c-TZVPPall on C and H, and the energies' basis on other atoms.", "energies": "Single points on those structures, each with a search for lower electronic states, in x2c-TZVPPall (quadruple zeta from K on) with added diffuse functions, and with no counterpoise correction. Open shells are unrestricted, and so is a singlet where that lowers it. Each species has the spin that is lowest in ωB97M-V, which is the main method. ωB97M(2) is a double hybrid. Its second-order term can fail badly for a partly filled d shell, above all in the first row.", "CCSD(T)": "On restricted Hartree–Fock orbitals, in x2c-TZVPPall, plus MP2's change on going to x2c-QZVPPall with added diffuse functions. Hf to Hg instead have cc-pwCVTZ-PP and cc-pwCVQZ-PP, with core potentials. The valence is correlated, with any shells just under it, and the rest is frozen. It isn't extrapolated to a complete basis.", "thermal_terms": "An ideal gas at 1 bar, of rigid rotors with PBE0-D3(BJ)'s unscaled harmonic vibrations. The entropy of modes under about 100 cm⁻¹ is damped by Grimme's formula. Only one conformer counts, so entropies and free energies of floppy molecules are rough. All the methods share these terms, and the spin–orbit shift.", "charges_and_bond_orders": "Intrinsic charges and spin populations come from the DFT code's own form of intrinsic atomic orbitals, and bond orders are Wiberg–Mayer indices in similar orbitals.", "spin_orbit_coupling": "Only degenerate radicals' first-order lowering is counted, from their PBE0 orbitals, or for a free atom from the DFT code's built-in PBE atom."}, "check_against_measurements": "On 25 measured binding enthalpies of neutral ligands (mostly CO on transition metals, and amines and ethers on group 13), ωB97M-V is off by a mean of 13 kJ/mol (12%), and misses the marks that were set beforehand. Its changes between like molecules are 52% off, and 23 of the 27 clear ones have the right sign. The other methods' mean errors are PBE0-D3(BJ) 14% (a miss), r²SCAN-D4 17% (a miss), ωB97M(2) 27% (a miss), CCSD(T) 9.9% on 18. CCSD(T)'s leaves out 2 cases with a free Cu atom or opposed spins, withheld by a rule made after this check showed that such values can be far off.", "check_of_the_search": "Of 139 random reactions that were searched again, with 2.5 times the effort and other random starts, 0 of 263 species and 2 of 32 saddles came out over 4 kJ/mol lower. The largest fall in a barrier was 41 kJ/mol (13%). The reaction enthalpies moved by a mean of 0.1 kJ/mol (0.04%). That leaves out 1 whose repeat hadn't ended.", "doubts": ["Some of these results are doubtful; see the notes after them."], "products_less_reactants": {"enthalpy_at_298_K_kJ_per_mol": {"ωB97M-V": 90.2, "PBE0-D3(BJ)": 101.1, "r²SCAN-D4": 133.1, "ωB97M(2)": 198.5, "CCSD(T)": 124.6}, "agreement": "The 5 values agree on its sign. They span 108 kJ/mol, or 120% of ωB97M-V's.", "its_parts_kJ_per_mol": {"ωB97M-V electronic energy": 99.9, "spin–orbit shift": 0.0, "PBE0-D3(BJ) zero-point energy": -15.1, "heating to 298 K": 5.5}, "PBE0-D3(BJ)_entropy_at_298_K_J_per_mol_K": 195, "ωB97M-V_Gibbs_energy_at_1_bar_kJ_per_mol": {"298 K": 32, "500 K": -7, "700 K": -46}, "D3(BJ)_dispersion's_part_of_PBE0's_value_kJ_per_mol": 14.8}, "the_broken_bond_in_PBE0-D3(BJ)": {"ligand": "CO", "distances_Å": {"Fe–C": 1.793}, "bond_order": 0.8, "relaxed_force_constant_N_per_m": 268, "ligand's_intrinsic_charge_e": -0.2, "ligand's_Bader_charge_e": -0.24, "electronic_energy_to_part_the_unrelaxed_fragments_kJ_per_mol": 212, "their_relaxation_afterwards_kJ_per_mol": {"the rest": -99, "the ligand": -2}}, "ceilings_on_the_rate": {"method": "A rough ceiling, as no path was searched: the equilibrium constant, times the rate at which the two products would rejoin if every collision of hard spheres 5 Å across did so, and at most kT/h. A barrier to rejoining, a change of spin or the need to line up makes the real rate lower, perhaps by powers of ten. It's the forward rate alone, in the high-pressure limit, so a small molecule at a reactor's pressure can be far slower, and a surface far faster. The rates aren't checked against measurements, and an error of 10 kJ/mol changes one 8-fold at 300 °C. The methods share their entropies, whose error can be tenfold too, and isn't in the spread.", "200 °C": {"log10_of_the_rate_per_s": {"ωB97M-V": 10.1, "PBE0-D3(BJ)": 8.9, "r²SCAN-D4": 5.4, "ωB97M(2)": -1.8, "CCSD(T)": 6.3}, "spread_across_methods_in_powers_of_ten": 12.0, "in_ωB97M-V": {"set_by": "the products' parting", "ΔH_kJ_per_mol": 90, "log10_of_the_prefactor_of_exp(−ΔH/RT)_per_s": 20.1}}, "300 °C": {"log10_of_the_rate_per_s": {"ωB97M-V": 11.8, "PBE0-D3(BJ)": 10.8, "r²SCAN-D4": 7.9, "ωB97M(2)": 1.9, "CCSD(T)": 8.7}, "spread_across_methods_in_powers_of_ten": 9.9, "in_ωB97M-V": {"set_by": "the products' parting", "ΔH_kJ_per_mol": 89, "log10_of_the_prefactor_of_exp(−ΔH/RT)_per_s": 20.0}}, "400 °C": {"log10_of_the_rate_per_s": {"ωB97M-V": 13.0, "PBE0-D3(BJ)": 12.1, "r²SCAN-D4": 9.7, "ωB97M(2)": 4.6, "CCSD(T)": 10.3}, "spread_across_methods_in_powers_of_ten": 8.4, "in_ωB97M-V": {"set_by": "the products' parting", "ΔH_kJ_per_mol": 89, "log10_of_the_prefactor_of_exp(−ΔH/RT)_per_s": 19.9}}}, "species": [{"species": "Fe(CO)4(thf)", "name": "tetracarbonyl(tetrahydrofuran)iron", "formula": "C8H8FeO5", "spin": "singlet", "spins_tried": ["singlet", "triplet"], "starts_relaxed": {"by the learned potential": 29, "by DFT, until clearly higher": 5}, "in_PBE0-D3(BJ)": {"bonds_to_the_centre": [{"ligand": "CO", "count": 3, "distances_Å": {"Fe–C": 1.792}, "bond_order": 0.8, "relaxed_force_constant_N_per_m": 270, "ligand's_intrinsic_charge_e": -0.2}, {"ligand": "CO", "count": 1, "distances_Å": {"Fe–C": 1.749}, "bond_order": 0.96, "relaxed_force_constant_N_per_m": 337, "ligand's_intrinsic_charge_e": -0.1}, {"ligand": "thf", "count": 1, "distances_Å": {"Fe–O": 2.063}, "bond_order": 0.22, "relaxed_force_constant_N_per_m": 115, "ligand's_intrinsic_charge_e": 0.16}], "angles_degrees": {"C–Fe–C": [90, 117, 121, 122], "C–Fe–O": [89, 90, 91, 179]}, "centre's_charge_e": {"intrinsic": 0.57, "Bader": 0.8}, "dipole_moment_D": 5.73, "highest_filled_level_eV": -6.24, "orbital_gap_eV": 4.69, "zero_point_energy_kJ_per_mol": 403.5, "entropy_at_298_K_J_per_mol_K": 522, "strongest_harmonic_infrared_bands_[cm⁻¹,km/mol]": [[655, 217], [929, 90], [2059, 2640], [2084, 636], [2158, 223]], "atoms_Å": "Fe 0.000 0.000 0.000; C 1.776 -0.144 0.192; O 2.909 -0.266 0.281; C -1.006 -1.279 0.753; O -1.641 -2.118 1.201; C 0.085 -0.933 -1.477; O 0.137 -1.537 -2.443; C -0.733 1.358 -0.908; O -1.202 2.223 -1.493; C -1.300 2.739 2.991; C 0.203 2.918 3.172; C 0.741 2.256 1.926; O -0.126 1.131 1.720; C -1.402 1.365 2.353; H -1.857 2.799 3.925; H -1.690 3.502 2.315; H 0.504 3.962 3.249; H 0.553 2.391 4.062; H 1.756 1.874 2.018; H 0.686 2.916 1.054; H -1.547 0.568 3.085; H -2.181 1.295 1.595"}}, {"species": "Fe(CO)3(thf)", "name": "tricarbonyl(tetrahydrofuran)iron", "formula": "C7H8FeO4", "spin": "triplet", "⟨S²⟩_in_ωB97M-V": 2.095, "spins_tried": ["singlet", "triplet"], "electronic_energies_of_other_low_spins_over_this_one_kJ_per_mol": {"singlet": {"ωB97M-V": 51.2, "PBE0-D3(BJ)": 53.0, "r²SCAN-D4": 33.4, "ωB97M(2)": -55.0}}, "starts_relaxed": {"by the learned potential": 50, "by DFT, until clearly higher": 5}, "in_PBE0-D3(BJ)": {"bonds_to_the_centre": [{"ligand": "CO", "count": 3, "distances_Å": {"Fe–C": 1.815}, "bond_order": 0.87, "relaxed_force_constant_N_per_m": 235, "ligand's_intrinsic_charge_e": -0.26}, {"ligand": "thf", "count": 1, "distances_Å": {"Fe–O": 2.029}, "bond_order": 0.19, "relaxed_force_constant_N_per_m": 112, "ligand's_intrinsic_charge_e": 0.12}], "angles_degrees": {"C–Fe–C": [98], "C–Fe–O": [117, 118, 123]}, "centre's_charge_e": {"intrinsic": 0.67, "Bader": 0.83}, "centre's_intrinsic_spin_population": 2.06, "dipole_moment_D": 8.05, "highest_filled_level_eV": -5.54, "orbital_gap_eV": 4.12, "zero_point_energy_kJ_per_mol": 375.0, "entropy_at_298_K_J_per_mol_K": 519, "strongest_harmonic_infrared_bands_[cm⁻¹,km/mol]": [[481, 70], [926, 123], [1091, 71], [2033, 2824], [2125, 312]], "atoms_Å": "Fe 0.000 0.000 0.000; C -0.071 -1.231 -1.332; O -0.117 -1.965 -2.210; C -1.403 1.025 -0.520; O -2.274 1.670 -0.893; C 1.330 1.034 -0.672; O 2.149 1.686 -1.138; C 0.910 -0.693 4.149; C -0.523 -1.213 4.113; C -1.054 -0.605 2.830; O 0.093 -0.494 1.965; C 1.308 -0.760 2.691; H 0.934 0.339 4.503; H 1.567 -1.288 4.782; H -1.110 -0.914 4.980; H -0.533 -2.303 4.052; H -1.457 0.399 2.984; H -1.801 -1.215 2.325; H 1.667 -1.753 2.408; H 2.044 -0.015 2.391"}}, {"species": "CO", "name": "carbon monoxide", "formula": "CO", "smiles": "[C-]#[O+]", "spin": "singlet"}], "notes_on_the_results": {"doubts": ["ωB97M-V's reaction energy is 34 kJ/mol below CCSD(T)'s 134 (both electronic), so the main value is unsure.", "The reaction energy by ωB97M(2) lies 65 kJ/mol outside the range of ωB97M-V, PBE0-D3(BJ) and r²SCAN-D4. Either side may be wrong, as where one determinant describes a species badly.", "The methods disagree on the spin of Fe(CO)3(thf): the singlet is lower in ωB97M(2). Every value is for the triplet.", "CCSD(T) is unsure for Fe(CO)3(thf), whose T1 diagnostic is 0.045.", "The DFT code warned of Fe(CO)3(thf) in CCSD(T) (failed full ci check), so that method's value is less sure."]}, "run_times": ["search over shapes, conformers and spins, with the learned potential OrbMol-v2, 3 runs (2 to 22 atoms): 11 to 145 s each on 4 vCPUs (Intel Xeon).", "PBE0-D3(BJ) relaxations and vibrations, in the DFT code (22 atoms): 1,591 s on 16 vCPUs (AMD EPYC).", "single points in four functionals, with PBE0's charges and bond orders, in the DFT code (22 atoms): 466 s on 16 vCPUs (AMD EPYC).", "PBE0-D3(BJ) relaxations and vibrations, in the DFT code (20 atoms): 3,678 s on 8 vCPUs (AMD EPYC).", "single points in four functionals, with PBE0's charges and bond orders, in the DFT code, 3 runs (20 atoms): 458 to 1,220 s each on 8 vCPUs (AMD EPYC, Intel Xeon).", "PBE0-D3(BJ) relaxation along soft imaginary modes, and vibrations, in the DFT code (20 atoms): 1,076 s on 8 vCPUs (Intel Xeon).", "PBE0-D3(BJ) relaxations and vibrations, in the DFT code (2 atoms): 6 s on 4 vCPUs (AMD EPYC).", "single points in four functionals, with PBE0's charges and bond orders, in the DFT code (2 atoms): 9 s on 4 vCPUs (AMD EPYC).", "CCSD(T) in a triple-zeta basis, and MP2 in a quadruple-zeta one, in the DFT code (22 atoms): 56 s on one H200.", "CCSD(T) in a triple-zeta basis, and MP2 in a quadruple-zeta one, in the DFT code (20 atoms): 400 s on one H100.", "CCSD(T) in a triple-zeta basis, and MP2 in a quadruple-zeta one, in the DFT code (2 atoms): 3 s on 4 vCPUs (AMD EPYC).", "PBE0-D3(BJ) single points of the two unrelaxed fragments, in the DFT code (20 atoms): 36 s on 8 vCPUs (AMD EPYC)."]}